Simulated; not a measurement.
{"formula": "Mg3CdTe4", "space_group": "P-4m2", "property": "Seebeck coefficient against doping and temperature", "of": {"carriers": "holes"}, "method": {"name": "Boltzmann equation at a constant relaxation time, on HSE06's bands with spin–orbit coupling, as our own script fitted them to its levels and r²SCAN's", "program": "The DFT code and BoltzTraP2 26.3.1"}, "notes": ["BoltzTraP2 interpolated the bands from 97 k-points that symmetry leaves distinct, and misses further points near the edges by about 2 meV.", "Each mass is that of one parabolic band with as many holes and the same conductivity or Seebeck coefficient.", "The values without an axis are for grains of all orientations side by side.", "While one sign of carrier conducts, the coefficient depends on how the relaxation time changes with energy, and not on its length. The second set of values has scattering in proportion to the density of states, which in doped crystals missed measurements by more, nearly always falling short, and sometimes had the wrong sign.", "The highest power factor is sought among the dopings of 10¹⁷ to 10²¹ per cm³ that give the coefficient the carriers' own sign, and leave the Fermi level within 0.5 eV of the gap.", "Doping only moves the Fermi level in the static crystal's bands, which is crude at 10²¹ per cm³. Phonon drag and polarons are left out, and whether the crystal can be so doped or so heated isn't calculated.", "The remaining notes are on the crystal's structure and ground state.", "The gap in r²SCAN+rVV10 is typically 20 to 30% too narrow, by our tests.", "With spin–orbit coupling a gap in r²SCAN+rVV10 is usually too narrow, so it needn't be nearer the real one than the gap without."], "caution": "Some of these results are doubtful; see the notes after them.", "values": {"net_doping_per_cm3": [1e+18, 1e+19, 1e+20, 1e+21], "seebeck_coefficient_microvolt_per_K": {"300 K": [519, 324, 146, 40], "600 K": [613, 415, 224, 80], "900 K": [669, 471, 277, 114]}, "seebeck_coefficient_with_scattering_by_density_of_states_microvolt_per_K": {"300 K": [432, 244, 96, 20], "600 K": [547, 350, 168, 37], "900 K": [606, 409, 218, 61]}, "seebeck_coefficient_by_axis_microvolt_per_K": {"a": {"300 K": [521, 327, 153, 40], "600 K": [624, 426, 235, 80], "900 K": [679, 481, 286, 115]}, "c": {"300 K": [514, 317, 130, 44], "600 K": [580, 382, 186, 79], "900 K": [634, 436, 242, 112]}}, "conductivity_over_relaxation_time_1e18_per_ohm_m_s": {"300 K": [0.033, 0.33, 3.2, 22], "600 K": [0.029, 0.29, 2.8, 22], "900 K": [0.026, 0.26, 2.5, 21]}, "conductivity_over_relaxation_time_by_axis_1e18_per_ohm_m_s": {"a": {"300 K": [0.036, 0.35, 3.4, 30], "600 K": [0.033, 0.33, 3.2, 29], "900 K": [0.031, 0.31, 3.0, 27]}, "c": {"300 K": [0.029, 0.29, 2.7, 7.2], "600 K": [0.022, 0.22, 2.0, 9.0], "900 K": [0.016, 0.16, 1.5, 9.5]}}, "fermi_level_below_the_valence_band_top_eV": {"300 K": [-0.08, -0.02, 0.06, 0.26], "600 K": [-0.23, -0.11, 0.02, 0.24], "900 K": [-0.41, -0.23, -0.04, 0.22]}, "conductivity_mass_in_electron_masses": {"300 K": [0.84, 0.85, 0.88, 1.3], "600 K": [0.96, 0.96, 1.0, 1.3], "900 K": [1.1, 1.1, 1.1, 1.3]}, "seebeck_mass_in_electron_masses": {"300 K": [1.2, 1.2, 1.3, 1.3], "600 K": [1.3, 1.3, 1.3, 1.4], "900 K": [1.3, 1.3, 1.3, 1.4]}, "highest_power_factor_over_relaxation_time_1e10_W_per_m_K2_s": {"300 K": 6.9, "600 K": 16, "900 K": 28}, "doping_at_that_power_factor_per_cm3": {"300 K": 1e+20, "600 K": 3e+20, "900 K": 6e+20}, "seebeck_coefficient_at_that_power_factor_microvolt_per_K": {"300 K": 141, "600 K": 150, "900 K": 141}, "gap_of_these_bands_eV": 2.5}, "structure": {"cell": {"a": 4.571, "c": 12.894}, "sites": [["Mg", "1a", 0, 0, 0], ["Mg", "2f", 0.5, 0.5, 0.2484], ["Cd", "1d", 0, 0, 0.5], ["Te", "2g", 0, 0.5, 0.1243], ["Te", "2g", 0, 0.5, 0.6285]], "relaxed_in": "r²SCAN+rVV10", "starting_structure": "a calculated one, made by putting other elements into a structure from the Materials Project or the Crystallography Open Database and relaxing it with the learned potential PET-OMat"}, "ground_state": {"method": "r²SCAN+rVV10", "program": "dft", "energy_above_hull_meV_per_atom": 2, "magnetic_order": "none"}, "notes_on_the_results": {"notes": ["The bands are r²SCAN's, corrected by a fit to HSE06's own levels at 36 k-points. Near the edges the fit misses a point that is left out of it by about 1 meV, on average.", "The bands have a gap of 2.50 eV, against a gap of 2.26 eV in r²SCAN with spin–orbit coupling.", "Within 0.3 eV of their top, the valence bands have maxima at Γ (one valley), at Γ (one valley, 0.03 eV lower) and at a point near k = (0.13, 0, 0.5) (one valley, with one spin, 0.30 eV lower). Here k is in the reciprocal axes of the conventional cell. Valleys with a barrier of under 15 meV between them count as one. Where the coupling parts the spins, a valley that is named for a point may lie beside it."], "on_the_method": {"known_error": "In our only tests with gaps over 1 eV in r²SCAN, on three oxides and TiCoSb, whose gaps reach 2.2 eV, it fell short of all 14 measured coefficients, typically by a third."}}, "run_times": {"this_property": ["r²SCAN single point, 2 runs (8 atoms): 7 s (32 k-points) and 13 s (128 k-points) on 4 vCPUs (Intel Xeon).", "r²SCAN single point with band energies, 2 runs (8 atoms, 32 k-points): 9 s (bands at 3 k-points) and 14 s (bands at 42 k-points) on 4 vCPUs (Intel Xeon Platinum 8488C).", "r²SCAN+SOC single point with band energies, 3 runs (8 atoms, 32 k-points): from 13 s (bands at 24 k-points) to 29 s (bands at 67 k-points) on 16 vCPUs (AMD EPYC), summing to 59 s.", "r²SCAN+SOC single point with band energies, 2 runs (8 atoms, 32 k-points): 22 s (bands at 3 k-points) and 25 s (bands at 6 k-points) on 4 vCPUs (AMD EPYC).", "Gaussian-process model of a hybrid's correction to the bands, 3 runs: 1 to 2 s each on 4 vCPUs (AMD EPYC), summing to 5 s.", "HSE06+SOC single point with band energies, 2 runs (8 atoms, 16 k-points, light settings): 3.6 min (bands at 12 k-points) and 3.7 min (bands at 18 k-points) on 16 vCPUs (AMD EPYC).", "BoltzTraP2, band interpolation and Boltzmann transport (8 atoms, 18 bands, 97 irreducible k-points): 11 s on 4 vCPUs (AMD EPYC).", "BoltzTraP2, band interpolation and search for valleys (8 atoms, 18 bands, 97 irreducible k-points): 5 s on 4 vCPUs (AMD EPYC).", "Together these used 2.3 vCPU-hours."]}}